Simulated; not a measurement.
{"subject": "GaP with Be on 3.12% of the Ga sites (7.7×10²⁰ cm⁻³)", "series": ["Dopants on 3.12% of the Ga sites of GaP (7.7×10²⁰ cm⁻³)", "Be on Ga in GaP"], "host": {"name": "GaP", "space_group": "F-43m", "conventional_vectors_ang": {"a": [5.452, 0.0, 0.0], "b": [0.0, 5.452, 0.0], "c": [0.0, 0.0, 5.452]}, "about": "Its lattice was relaxed beforehand in our DFT code, with r²SCAN.", "conduction_edge_at": "0.86 of the way from Γ to X", "valence_edge_at": "Γ"}, "cell": {"about": "One neutral dopant in a periodic cell with the undoped lattice, so the dopants form an ordered array, all of them substitutional, with no pairs, clusters or compensating defects. It doesn't show whether so much can be dissolved, or how much of it would be active in a real sample. In particular, one neutral dopant can't form a negative DX centre by taking another's electron.", "formula": "Ga31P32Be", "nearest_dopants_apart_ang": 10.9, "vectors_ang": [[10.904, 0.0, 0.0], [0.0, 10.904, 0.0], [0.0, 0.0, 10.904]]}, "structure": {"method": "r²SCAN in VASP 6.6.1 (our patched build), on a k-mesh of 3×3×3, through Γ, with our own optimiser. PBEsol first relaxed 6 starts with no symmetry in a cell of 64 atoms: the dopant on its site, with its neighbours moved out or in, with a bond broken in either of two ways, and shaken. r²SCAN then relaxed the lowest few there, each with the symmetry that it nearly had, and the best once more with no symmetry and a bond stretched. A form with less symmetry is taken only if it's lower by about 0.03 eV. In r²SCAN, a dopant whose valence differs from the replaced atom's began with a moment, and unless one is given lost it, or was lower without it. A hybrid's own relaxation, which wasn't run, might trap a carrier that this leaves free.", "site": "Ga site, beside 4 P", "point_group": "-43m", "keeps_the_site's_symmetry": true, "dopant's_move_ang": 0.0, "bonds_ang": ["P 2.215", "P 2.215", "P 2.215", "P 2.215"], "the_replaced_atom's_bonds_ang": ["P 2.361", "P 2.361", "P 2.361", "P 2.361"], "atoms_near_the_dopant_ang": ["Be 0.000 0.000 0.000", "P -1.279 -1.279 1.279", "P -1.279 1.279 -1.279", "P 1.279 -1.279 -1.279", "P 1.279 1.279 1.279", "Ga 0.020 2.688 2.688", "Ga -0.020 2.688 -2.688", "Ga -0.020 -2.688 2.688", "Ga 0.020 -2.688 -2.688", "Ga 2.688 0.020 2.688", "Ga 2.688 -0.020 -2.688", "Ga 2.688 2.688 0.020", "Ga 2.688 -2.688 -0.020", "Ga -2.688 -0.020 2.688", "Ga -2.688 0.020 -2.688", "Ga -2.688 2.688 -0.020", "Ga -2.688 -2.688 0.020"]}, "lattice_strain": {"method": "r²SCAN in VASP 6.6.1 (our patched build): the doped cell's stress, less the undoped cell's and corrected for the plane waves' cutoff and the forces left on its atoms, over the host's stiffness. This is the strain that would free the cell, to first order, averaged over the dopant's orientations. It includes the free carriers' own effect. The bands below are at the undoped lattice, and the gap's further change is the undoped host's under this strain, in r²SCAN.", "known_error": "Against measured lattices, for 17 dopants in Si, Ge, diamond, GaAs, GaSb and two oxides, the median error in the strain over the dopants' density was 0.25 Å³, or 9%, with every sign right, which passed our check. In those oxides, Nb's in SrTiO₃ was 1% too large, and Sn's in In₂O₃ 37% too small. It has no layered host.", "mean_linear_strain_percent": -0.289, "linear_strain_over_the_dopants'_density_ang3": -3.75, "gap's_further_change_eV": -0.015}, "bands": {"method": "Each method is a self-consistent run in VASP 6.6.1 (our patched build) on the structure above, with a Gaussian smearing of 0.08 eV and no spin–orbit coupling. Our own script unfolds its orbitals by projecting them on the host's Bloch states. A doped cell's band edge is where most of the weight of the host's edge state has gone, so the dopant's own states may lie in the gap beyond it. Where the dopant splits degenerate states, an edge or valley is the mean of those that fold onto one k-point of the cell. Changes are from the same cell with no dopant, and an edge's own shift is against the mean potential at the cores of the host's atoms beyond the dopant's neighbours. A share on an atom is that of the weight within all the atoms' spheres. Carriers count as free where over half of their orbital (or 35%, if that gives a whole number of them) lies on the host's few states nearest the edge, or nearly all on its nearest dozen, and the edge itself holds some. Two filled orbitals that share one such state evenly count as one. The plane waves reach 430 eV, with the PAW files Be_GW, Ga_d_GW and P_GW. The undoped host's Fermi surface for that many carriers comes from fine k-meshes of its primitive cell, in the same method, at 0 K, and gives the rigid bands' values. The unfolded band's shift and slope at 4 pairs of k-points then give the values with the dopant, and those with the same carriers in a uniform background in its place. Those points lie away from the array's Bragg planes, on HSE06's surface for the nearest of 0.5, 1, 2 or 3 carriers in the cell. An ordered array also slows an orbital just by mixing in the host's states that it folds nearby, as a random alloy wouldn't. So the slope is divided by that which the same mixture of up to 14 of the nearest would have in the rigid bands. The Fermi level and the edges keep the array's repulsion between those states, except among nearly level ones, whose mean is taken. The optical mass is ne²/ε₀ωp², with ωp unscreened, so a measured plasma edge lies lower by about √ε∞. It has no enhancement by phonons. None of these functionals has the carriers' dynamical screening, which narrows a real doped crystal's gap, and only the hybrid has part of their exchange. The array folds host states near the valence edge onto each other, and the dopant's self-consistent potential mixes them. The scattering potential is the root-mean-square matrix element between those that first become nearly level, about 0.27 eV from the edge and 0.58 Å⁻¹ apart, times the cell's volume. Where a second band is nearly level at the same wavevector, the mean includes the element with it too, which may be zero by symmetry. In the Born approximation the rate of scattering between them goes as its square. It isn't a mobility, and says nothing of scattering between other states. It's left out where the dopant mixes them strongly with further levels.", "known_error": "The masses missed our check against measured plasma energies: for 10 pairs of host and dopant, HSE06's median error was 32%, and the meta-GGAs' 19 to 34%. In HSE06, Mo in In₂O₃ got no mass, and counts as a miss. P in Ge was within 1%, Sn in In₂O₃ about 10% too light, C in GaAs 45% too heavy, and Nb in SrTiO₃ 65% too light. Two labs' masses for Al in ZnO themselves differ by a factor of 1.8. The rise of the absorption edge, or of the Fermi level over the valence edge, missed our check: for 10 donors in oxides and GaN, HSE06's was always above the measured one, by a median of 0.24 eV, or 82%, and the meta-GGAs' by 0.23 to 0.29 eV. It had the right order in 39 of the 41 pairs of one lab's samples that differ by over 0.05 eV. The gap's narrowing by carriers missed our check: for Si in β-Ga₂O₃ and Zn in GaAs, HSE06 gave only about 12% of that inferred from measurements, and the meta-GGAs about 5%. In our tests on F in ZnO and Al in Si, a cutoff of 620 eV with finer grids moved the meta-GGAs' change of gap, Fermi level and mass by at most 1%. For Al in 54 atoms of Si, a finer k-mesh moved HSE06's by 3%, 1% and under 1%. The array's shape matters. For 147 dopants in two shapes of cell, scaled to one concentration, r²SCAN's change of gap differed by a median of 0.012 eV (28% of it), and for one in ten by over 0.04 eV, or more than its own size. Between two shapes of cell, for 120 donors and acceptors in r²SCAN, the dopant's effect on the Fermi level differed by a median of 0.006 eV (2% of its depth), and for one in ten by over 0.04 eV (9%). Its effect on the mass differed by under 4% of the mass for nine in ten.", "HSE06, a screened hybrid": {"k_mesh": "2×2×2, shifted off Γ", "spin": "It was run without spin.", "outcome": "Each dopant gives 1 free hole to the host's valence band, or 7.7×10²⁰ cm⁻³.", "undoped_gap_eV": 2.262, "gap_change_eV": -0.023, "conduction_edge": {"shift_eV": 0.058, "weight_kept_percent": 99, "on_the_dopant_percent": 0.6}, "valence_edge": {"shift_eV": 0.08, "weight_kept_percent": 99, "on_the_dopant_percent": 0.6}, "next_valleys": [{"band": "conduction", "at": "L", "from_the_edge_when_undoped_eV": 0.24, "change_eV": -0.004}, {"band": "conduction", "at": "Γ", "from_the_edge_when_undoped_eV": 0.508, "change_eV": 0.003}], "free_holes": {"with_the_dopant": {"fermi_level_below_the_valence_edge_eV": 0.22, "fermi_level_below_the_conduction_edge_eV": 2.459, "optical_mass_in_electron_masses": 0.447, "unscreened_plasma_energy_eV": 1.54}, "undoped_in_a_uniform_background": {"gap_change_eV": 0.001, "fermi_level_below_the_valence_edge_eV": 0.223, "optical_mass_in_electron_masses": 0.443, "unscreened_plasma_energy_eV": 1.55}, "undoped_with_rigid_bands": {"fermi_level_below_the_valence_edge_eV": 0.219, "optical_mass_in_electron_masses": 0.445, "unscreened_plasma_energy_eV": 1.55, "states_at_the_fermi_level_per_eV_cm3": 5.4e+21}}, "band_at_the_fermi_surface": {"slope_over_the_undoped_band's": 1.0, "at_each_pair_of_k_points": [1.0, 1.0, 0.99, 0.99], "with_only_the_seven_nearest_put_down_to_the_array": 0.99, "with_the_array's_own_slowing": 0.99, "weight_kept_percent": 99, "on_the_dopant_percent": 0.7, "mostly_in_its_shell": "p", "on_the_replaced_atom_when_undoped_percent": 0.8}, "scattering_potential_for_holes_eV_ang3": 21.0}, "r²SCAN, a meta-GGA": {"k_mesh": "6×6×6, shifted off Γ", "spin": "It was run without spin.", "outcome": "Each dopant gives 1 free hole to the host's valence band, or 7.7×10²⁰ cm⁻³.", "undoped_gap_eV": 1.85, "gap_change_eV": 0.003, "conduction_edge": {"shift_eV": 0.056, "weight_kept_percent": 99, "on_the_dopant_percent": 0.5}, "valence_edge": {"shift_eV": 0.054, "weight_kept_percent": 99, "on_the_dopant_percent": 0.6}, "next_valleys": [{"band": "conduction", "at": "L", "from_the_edge_when_undoped_eV": 0.184, "change_eV": -0.002}, {"band": "conduction", "at": "Γ", "from_the_edge_when_undoped_eV": 0.486, "change_eV": 0.005}], "free_holes": {"with_the_dopant": {"fermi_level_below_the_valence_edge_eV": 0.212, "fermi_level_below_the_conduction_edge_eV": 2.065, "optical_mass_in_electron_masses": 0.456, "unscreened_plasma_energy_eV": 1.53}, "undoped_in_a_uniform_background": {"gap_change_eV": 0.024, "fermi_level_below_the_valence_edge_eV": 0.215, "optical_mass_in_electron_masses": 0.452, "unscreened_plasma_energy_eV": 1.53}, "undoped_with_rigid_bands": {"fermi_level_below_the_valence_edge_eV": 0.216, "optical_mass_in_electron_masses": 0.45, "unscreened_plasma_energy_eV": 1.54, "states_at_the_fermi_level_per_eV_cm3": 5.5e+21}, "rigid_bands'_change_with_spin_orbit_coupling": {"fermi_level's_depth_eV": 0.026, "optical_mass_percent": 5}}, "band_at_the_fermi_surface": {"slope_over_the_undoped_band's": 0.99, "at_each_pair_of_k_points": [0.99, 0.99, 0.99, 0.99], "with_only_the_seven_nearest_put_down_to_the_array": 0.99, "with_the_array's_own_slowing": 0.98, "weight_kept_percent": 99, "on_the_dopant_percent": 0.7, "mostly_in_its_shell": "p", "on_the_replaced_atom_when_undoped_percent": 0.8}, "scattering_potential_for_holes_eV_ang3": 21.0}, "TASK, a meta-GGA made for band gaps": {"k_mesh": "6×6×6, shifted off Γ", "spin": "It was run without spin.", "outcome": "Each dopant gives 1 free hole to the host's valence band, or 7.7×10²⁰ cm⁻³.", "undoped_gap_eV": 2.371, "gap_change_eV": -0.006, "conduction_edge": {"shift_eV": 0.06, "weight_kept_percent": 98, "on_the_dopant_percent": 0.4}, "valence_edge": {"shift_eV": 0.066, "weight_kept_percent": 99, "on_the_dopant_percent": 0.5}, "next_valleys": [{"band": "conduction", "at": "L", "from_the_edge_when_undoped_eV": 0.232, "change_eV": -0.002}, {"band": "conduction", "at": "Γ", "from_the_edge_when_undoped_eV": 0.797, "change_eV": 0.002}], "free_holes": {"with_the_dopant": {"fermi_level_below_the_valence_edge_eV": 0.225, "fermi_level_below_the_conduction_edge_eV": 2.589, "optical_mass_in_electron_masses": 0.436, "unscreened_plasma_energy_eV": 1.56}, "undoped_with_rigid_bands": {"fermi_level_below_the_valence_edge_eV": 0.229, "optical_mass_in_electron_masses": 0.43, "unscreened_plasma_energy_eV": 1.57, "states_at_the_fermi_level_per_eV_cm3": 5.2e+21}}, "band_at_the_fermi_surface": {"slope_over_the_undoped_band's": 0.99, "at_each_pair_of_k_points": [0.99, 0.99, 0.98, 0.99], "with_only_the_seven_nearest_put_down_to_the_array": 0.98, "with_the_array's_own_slowing": 0.98, "weight_kept_percent": 99, "on_the_dopant_percent": 0.7, "mostly_in_its_shell": "p", "on_the_replaced_atom_when_undoped_percent": 0.8}, "scattering_potential_for_holes_eV_ang3": 23.0}, "LAK, a meta-GGA made for gaps and bonding": {"k_mesh": "6×6×6, shifted off Γ", "spin": "It was run without spin.", "outcome": "Each dopant gives 1 free hole to the host's valence band, or 7.7×10²⁰ cm⁻³.", "undoped_gap_eV": 2.245, "gap_change_eV": -0.001, "conduction_edge": {"shift_eV": 0.058, "weight_kept_percent": 99, "on_the_dopant_percent": 0.5}, "valence_edge": {"shift_eV": 0.059, "weight_kept_percent": 99, "on_the_dopant_percent": 0.7}, "next_valleys": [{"band": "conduction", "at": "L", "from_the_edge_when_undoped_eV": 0.23, "change_eV": -0.005}, {"band": "conduction", "at": "Γ", "from_the_edge_when_undoped_eV": 0.665, "change_eV": -0.002}], "free_holes": {"with_the_dopant": {"fermi_level_below_the_valence_edge_eV": 0.204, "fermi_level_below_the_conduction_edge_eV": 2.448, "optical_mass_in_electron_masses": 0.486, "unscreened_plasma_energy_eV": 1.48}, "undoped_in_a_uniform_background": {"gap_change_eV": 0.021, "fermi_level_below_the_valence_edge_eV": 0.207, "optical_mass_in_electron_masses": 0.482, "unscreened_plasma_energy_eV": 1.49}, "undoped_with_rigid_bands": {"fermi_level_below_the_valence_edge_eV": 0.208, "optical_mass_in_electron_masses": 0.48, "unscreened_plasma_energy_eV": 1.49, "states_at_the_fermi_level_per_eV_cm3": 5.7e+21}}, "band_at_the_fermi_surface": {"slope_over_the_undoped_band's": 0.99, "at_each_pair_of_k_points": [0.99, 0.99, 0.99, 0.99], "with_only_the_seven_nearest_put_down_to_the_array": 0.99, "with_the_array's_own_slowing": 0.98, "weight_kept_percent": 99, "on_the_dopant_percent": 0.8, "mostly_in_its_shell": "p", "on_the_replaced_atom_when_undoped_percent": 0.8}, "scattering_potential_for_holes_eV_ang3": 22.0}, "agreement": "The methods agree on the number of free carriers. At the undoped lattice the gap narrows in HSE06, and changes by no more than 0.01 eV in r²SCAN, TASK and LAK. Against the rigid bands', the optical mass changes by no more than 8% in HSE06, r²SCAN, TASK and LAK."}, "run_times": ["PBEsol relaxation of a doped cell in VASP, 6 runs (64 atoms): 177 to 471 s each on 8 vCPUs (AMD EPYC, Intel Xeon).", "r²SCAN relaxation of a doped cell in VASP, 2 runs (64 atoms): 828 to 2,926 s each on 32 vCPUs (Intel Xeon).", "r²SCAN bands of the doped cell in VASP (64 atoms): 1,217 s on 32 vCPUs (AMD EPYC).", "r²SCAN stress of the doped cell in VASP (64 atoms): 1,501 s on 32 vCPUs (Intel Xeon).", "r²SCAN stress of the undoped cell in VASP (64 atoms): 1,033 s on 32 vCPUs (Intel Xeon).", "r²SCAN bands of the undoped cell in VASP (64 atoms): 850 s on 32 vCPUs (Intel Xeon).", "r²SCAN bands of the undoped cell with carriers in a uniform background in VASP (64 atoms): 837 s on 32 vCPUs (AMD EPYC).", "TASK bands of the doped cell in VASP (64 atoms): 4,550 s on 32 vCPUs (Intel Xeon).", "TASK bands of the undoped cell in VASP (64 atoms): 3,886 s on 32 vCPUs (AMD EPYC).", "the undoped cell's bands in VASP, with no result, 2 runs: 4,205 to 4,644 s each on 32 vCPUs (AMD EPYC, Intel Xeon).", "LAK bands of the doped cell in VASP (64 atoms): 682 s on 32 vCPUs (AMD EPYC).", "LAK bands of the undoped cell in VASP (64 atoms): 1,204 s on 32 vCPUs (AMD EPYC).", "LAK bands of the undoped cell with carriers in a uniform background in VASP (64 atoms): 967 s on 32 vCPUs (Intel Xeon).", "HSE06 bands of the doped cell in VASP (64 atoms): 5,492 s on 32 vCPUs (AMD EPYC).", "HSE06 bands of the undoped cell in VASP (64 atoms): 6,971 s on 32 vCPUs (AMD EPYC).", "HSE06 bands of the undoped cell with carriers in a uniform background in VASP (64 atoms): 6,641 s on 32 vCPUs (Intel Xeon)."]}